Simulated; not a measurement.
{"formula": "ScSbSe3", "space_group": "R3m", "property": "Raman spectrum", "method": {"name": "harmonic modes at Γ, from force constants by displacements in r²SCAN+rVV10, and Born charges and Raman tensors by perturbation theory in r²SCAN, with Placzek's formula for a powder's areas at 532 nm and 300 K, off resonance", "program": "The DFT code, with our own scripts for the modes, their symmetries and their areas", "known_error": "In our tests on 40 insulators, half of 110 measured Raman lines were met within 1.4%, and nine in ten within 7%; the line of largest area was the one that is measured strongest in 8 of 10 crystals (whose spectra we took from memory), and no efficiency was set against a measured one."}, "notes": ["Strongest means of largest area. Widths aren't calculated, and a narrow line may stand taller.", "Only a few kinds of bond are examined in naming a mode's motion, so it may also stretch others.", "Stability away from Γ wasn't calculated.", "The values leave out spin–orbit coupling.", "The remaining notes are on the crystal's structure and ground state.", "Without spin–orbit coupling, a narrow gap in r²SCAN+rVV10 of a compound of Sb, Te, Hg or Tl can be too wide as well as too narrow.", "With spin–orbit coupling a gap in r²SCAN+rVV10 is usually too narrow, so it needn't be nearer the real one than the gap without."], "caution": "Some of these results are doubtful; see the notes after them.", "values": {"lines_allowed_by_symmetry": 8, "strongest_line_cm-1": 94, "strongest_line_percent_of_area": 29, "strongest_line_efficiency_1e-9_per_cm_per_sr": 18000, "total_efficiency_1e-9_per_cm_per_sr": 64000, "lines": [{"frequency_cm-1": 55, "symmetry": "E", "area_percent_of_strongest": 35, "kinetic_energy_and_motion": "Sb 44%, Se 44%"}, {"frequency_cm-1": 94, "symmetry": "A1", "area_percent_of_strongest": 100, "kinetic_energy_and_motion": "Se 68%, Sb 24%"}, {"frequency_cm-1": 108, "symmetry": "E", "area_percent_of_strongest": 83, "kinetic_energy_and_motion": "Se 80%; stretches Sb–Se"}, {"frequency_cm-1": 143, "symmetry": "E", "area_percent_of_strongest": 77, "kinetic_energy_and_motion": "Se 87%; stretches Sb–Se"}, {"frequency_cm-1": 166, "symmetry": "A1", "area_percent_of_strongest": 6, "kinetic_energy_and_motion": "Se 99%"}, {"frequency_cm-1": 208, "symmetry": "E", "area_percent_of_strongest": 5, "kinetic_energy_and_motion": "Sc 69%, Se 31%; stretches Sc–Se"}, {"frequency_cm-1": 221, "symmetry": "A1", "area_percent_of_strongest": 8, "kinetic_energy_and_motion": "Se 55%, Sb 44%; stretches Sb–Se"}, {"frequency_cm-1": 273, "symmetry": "A1", "area_percent_of_strongest": 30, "kinetic_energy_and_motion": "Sc 79%, Se 19%; stretches Sc–Se"}], "optical_modes_by_where_symmetry_allows_them": {"Raman and infrared": "4A1 + 4E"}, "mean_electronic_permittivity": 12.17}, "structure": {"cell": {"a": 3.935, "c": 28.501}, "sites": [["Sc", "3a", 0, 0, 0], ["Sb", "3a", 0, 0, 0.2031], ["Se", "3a", 0, 0, 0.38], ["Se", "3a", 0, 0, 0.6077], ["Se", "3a", 0, 0, 0.8157]], "relaxed_in": "r²SCAN+rVV10", "starting_structure": "a calculated one, made by putting other elements into a structure from the Materials Project or the Crystallography Open Database and relaxing it with the learned potential PET-OMat"}, "ground_state": {"method": "r²SCAN+rVV10", "program": "dft", "energy_above_hull_meV_per_atom": 41, "magnetic_order": "none"}, "notes_on_the_results": {"notes": ["The line at 108 cm⁻¹ is 83% as strong as the strongest, so a small error could make them change places.", "In the vibration at 94 cm⁻¹, with the largest move of an atom taken as 0.1 Å, the first-order changes of length include +0.01 to +0.02 Å for Sc–Se (2.63 to 2.83 Å long, and changing most at 2.63) and +0.01 to +0.07 Å for Sb–Se (2.75 to 3.05 Å long, and changing most at 3.05).", "For the three strongest lines, the sites with at least 15% of the kinetic energy are: Se1 (37%), Sb (24%) and Se3 (24%) in the A1 line at 94 cm⁻¹; Se2 (44%), Se1 (18%) and Se3 (18%) in the E line at 108 cm⁻¹; Se3 (55%) and Se2 (27%) in the E line at 143 cm⁻¹. An element's sites are numbered in the structure's order.", "With a least direct gap of only 1.10 eV in r²SCAN+rVV10, the Raman strengths are rough, and in our test a gap of 1.2 eV gave ZnO the wrong strongest line. They grow fast as a gap narrows, so any error in the gap shows in them, and a laser of 2.33 eV that is near the real gap, or above it, gives other strengths, by resonance.", "Polar modes are given at their transverse frequencies, with only the Raman area that is scattered within about 15 cm⁻¹ of those. Their longitudinal and oblique waves scatter at other frequencies, up to 286 cm⁻¹, and are left out of the lines, the total and the shares.", "The remaining notes are on the crystal's structure and ground state.", "Another structure of this formula, one from Alexandria in space group P2_1/m, lies 14 meV per atom below the crystal."]}, "run_times": {"this_property": ["r²SCAN+rVV10 finite-difference Γ-point phonons with their ground state (5 atoms, 242 k-points): 37 s on 4 vCPUs (AMD EPYC 9R45).", "r²SCAN DFPT permittivity and Born charges with their ground state (5 atoms, 242 k-points, further k-points of its own for the field's response): 21 s on 16 vCPUs (AMD EPYC).", "r²SCAN DFPT Raman tensors and χ⁽²⁾ with their ground state (5 atoms, 6×6×6 k-mesh, 11×11×11 k-mesh for the density and further k-points of its own for the field's response): 3.1 min on 16 vCPUs (AMD EPYC).", "Together these used 58 vCPU-minutes."]}}